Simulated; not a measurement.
{"formula": "SrB6", "space_group": "Pm-3m", "property": "relaxed structure and ground state", "method": {"name": "r²SCANh", "program": "dft", "in_general": "The crystal is relaxed with density functional theory in a plane-wave PAW code, using r²SCANh, a hybrid of r²SCAN with a tenth of exact exchange, with spin. DFT starts from a learned potential's guess (PET-MAD or PET-OMat) where that lies near the starting structure, and from the starting structure too where the guess goes far. A few collinear magnetic orders are tried wherever a moment survives, and the relaxation keeps the starting symmetry unless such an order lowers it. All this is at 0 K, for perfectly ordered crystals, without zero-point energy, spin–orbit coupling, a Hubbard U or long-range dispersion forces. Here r²SCAN relaxes each crystal first and searches its magnetic orders. r²SCANh then relaxes it again on a coarser k-mesh, and its energy is corrected to the usual mesh by the change that r²SCAN shows between the two. That leaves an error of about 2 meV per atom in an insulator, and up to 20 in a metal. Where both functionals give a crystal no moments and a gap of over 0.15 eV, and r²SCAN shows that the coarser mesh displaces its structure, that is corrected in the same way."}, "structure": {"cell": {"a": 4.185}, "sites": [["Sr", "1a", 0, 0, 0], ["B", "6f", 0.2038, 0.5, 0.5]], "relaxed_in": "r²SCANh", "starting_structure": "a measured one from the Crystallography Open Database", "before_relaxation": {"space_group": "Pm-3m", "cell": {"a": 4.19}, "sites": [["Sr", "1a", 0, 0, 0], ["B", "6f", 0.207, 0.5, 0.5]]}}, "values": {"volume_Å3_per_atom": 10.47, "density_g_per_cm3": 3.46, "formation_energy_eV_per_atom": -0.529, "band_gap_eV": 0.45, "least_direct_gap_eV": 0.45, "magnetic_order": "none"}, "measured": ["Measured at an unlisted temperature: a = 4.190 Å (Wyckoff, The Structure of Crystals, supplement to the second edition, 1935; COD 5910016). Cells that old were often given in kX units, and so may be 0.2% too short. The relaxed volume is 0.4% smaller. In the measured cell, the relaxed fractional coordinates put every atom within 0.02 Å of its measured place."], "notes_on_the_results": {"notes": ["Relaxed SrB₆: space group Pm-3m, 7 atoms in the primitive cell, 10.47 Å³ per atom, 3.46 g/cm³", "Neighbours: Sr has 24 B at 3.08 Å. B has 5 B (1 at 1.71 and 4 at 1.75 Å) and 4 Sr at 3.08 Å.", "Formation energy: −0.529 eV per atom, from fcc Sr (space group Fm-3m, ferromagnetic in the lowest state that our search found in r²SCANh, unlike the real metal; the moments lower it by about 15 meV per atom) and α-rhombohedral B (space group R-3m).", "Magnetism: no moments.", "r²SCAN had relaxed the crystal to 10.50 Å³ per atom.", "Band gap (r²SCANh): 0.45 eV, direct, at X. On this structure r²SCAN has no gap."]}, "run_times": {"this_calculation": ["The learned potential PET-MAD, first guess at the structure, which DFT may not use (7 atoms): 11 s on 4 vCPUs (Intel Xeon).", "r²SCAN single point, 9 runs (7 atoms): from 3 s (256 k-points, light settings) to 12 s (256 k-points, spin-polarised, light settings) on 4 vCPUs, summing to 41 s.", "r²SCAN relaxation (7 atoms, 500 k-points, 7 steps): 5 s on 4 vCPUs (Intel Xeon 6975P-C).", "r²SCANh relaxation (7 atoms, 108 k-points, 4 steps): 9 s on 16 vCPUs (AMD EPYC).", "r²SCAN single point with band energies, 4 runs (7 atoms, 686 k-points): from 3 s (bands at 10 k-points) to 6 s (bands at 338 k-points) on 4 vCPUs (AMD EPYC), summing to 16 s.", "r²SCANh single point (7 atoms, 256 k-points): 6 s on 16 vCPUs (AMD EPYC).", "r²SCANh single point with band energies (7 atoms, 256 k-points, bands at 4 k-points): 14 s on 16 vCPUs (Intel Xeon).", "Together these used 13 vCPU-minutes."]}}